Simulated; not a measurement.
{"formula": "SrSn2Se4", "space_group": "Pnma", "property": "band gap", "method": {"name": "HSE06, without phonons or spin–orbit coupling, but for the values that name the coupling", "program": "dft", "known_error": "In our tests on 150 semiconductors to which it gave 1 to 4 eV, HSE06 missed the measured gap by 0.3 eV on average, and was up to about 1 eV too narrow in ionic ones."}, "notes": ["HSE06's band edges were sought on its k-mesh, at points where the ground state's bands lie at or near their edges, and where its own levels pointed to a narrower gap. So a place that symmetry doesn't fix is usually taken from those bands, and is only rough.", "The change that spin–orbit coupling makes to the gap is from HSE06 made self-consistent with it.", "Coordinates of k are in the reciprocal axes of the conventional cell."], "structure": {"cell": {"a": 14.968, "b": 8.788, "c": 6.957}, "sites": [["Sr", "4c", 0.229, 0.25, 0.4789], ["Sn", "4a", 0, 0, 0], ["Sn", "4c", 0.4119, 0.25, 0.9038], ["Se", "4c", 0.0673, 0.25, 0.7459], ["Se", "4c", 0.4131, 0.25, 0.265], ["Se", "8d", 0.1662, 0.5261, 0.2429]], "relaxed_in": "r²SCAN+rVV10", "starting_structure": "a calculated one from the Alexandria database"}, "values": {"band_gap_eV": 1.41, "gap_type": "indirect", "valence_top_at": "Γ", "conduction_bottom_at": "near k = (0, 0, 0.28)", "least_direct_gap_eV": 1.63, "least_direct_gap_at": "near k = (0.18, 0, 0.23)", "band_gap_with_spin_orbit_eV": 1.4, "least_direct_gap_with_spin_orbit_eV": 1.61}, "ground_state": {"method": "r²SCAN+rVV10", "program": "dft", "energy_above_hull_meV_per_atom": 66, "band_gap_eV": 0.99, "band_gap_with_spin_orbit_eV": 0.98, "magnetic_order": "none"}, "notes_on_the_results": {"notes": ["At their nearest, the two edges' k-points lie 0.26 Å⁻¹ apart.", "The remaining notes are on the crystal's structure and ground state.", "Another structure of this formula, in space group Fdd2, lies 19 meV per atom below the crystal."]}, "run_times": {"this_property": ["HSE06 single point with band energies, 2 runs (28 atoms): 29 s (4 k-points, bands at 2 k-points) and 60 s (8 k-points, bands at 6 k-points) on 32 vCPUs (Intel Xeon).", "HSE06+SOC single point with band energies (28 atoms, 4 k-points, bands at 2 k-points): 5.0 min on 32 vCPUs (Intel Xeon).", "Together these used 3.5 vCPU-hours."]}}